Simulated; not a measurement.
{"formula": "BaMgAu2Sn", "space_group": "I-4m2", "property": "Mössbauer parameters", "of": {"nucleus": "197Au"}, "method": {"name": "r²SCAN", "program": "dft", "known_error": "Those of linear gold(I) were 11 to 38% too small, and those of square-planar gold(III) up to 1.9 mm/s off, most of all where the measured one is near zero."}, "notes": ["Spin–orbit coupling is left out, which can move the gradients at and beside Au and Sn. In our tests it moved some heavy elements' by next to nothing, and Bi's in Bi₂Se₃ by over half.", "The line was fitted to shifts from −1.47 to +2.45 mm/s, so one outside that range may be further off."], "structure": {"cell": {"a": 4.636, "c": 11.899}, "sites": [["Ba", "2a", 0, 0, 0], ["Mg", "2c", 0, 0.5, 0.25], ["Au", "4e", 0, 0, 0.3807], ["Sn", "2d", 0, 0.5, 0.75]], "relaxed_in": "r²SCAN", "starting_structure": "a calculated one from the Alexandria database"}, "values": {"sites": {"Au": {"isomer_shift_mm_per_s": null, "quadrupole_splitting_mm_per_s": 2.74, "Vzz_1e21_V_per_m2": 25.7, "asymmetry": 0.1, "Vzz_axis": "at right angles to c"}}}, "ground_state": {"method": "r²SCAN", "program": "dft", "energy_above_hull_meV_per_atom": 57, "magnetic_order": "none"}, "notes_on_the_results": {"notes": ["The parameters are for atoms at rest. Velocities are for the γ ray of 77.3 keV. The splitting has the sign of eQVzz, for the ground level's tabulated quadrupole moment Q of +547 mb (Stone, IAEA, INDC(NDS)-0833, 2021).", "At Au the isomer shift comes out as +4.53 mm/s.", "By Löwdin's projections in the DFT code, Au's d orbitals hold 9.71 electrons, and dxy + dx²−y² − (dxz + dyz)/2 − dz² is −0.01, with z along the axis of Vzz. These counts move charge from anions to cations, so they compare only between sites with like neighbours, and to about 0.03 electron. A positive imbalance makes Vzz more positive, but uneven p orbitals, which aren't counted, often outweigh it.", "The isomer shift is against a source in Pt, from the density at the nucleus by a straight line that is fitted to the measured shifts of 12 sites. It misses those by nearly a fifth of their range, so the shift isn't given as a value."]}, "run_times": {"this_property": ["r²SCAN single point with electric field gradients (5 atoms, 3,087 k-points): 80 s on 4 vCPUs (Intel Xeon).", "r²SCAN single point with electric field gradients on a coarser k-mesh as a check (5 atoms, 1,600 k-points): 21 s on 4 vCPUs (Intel Xeon).", "r²SCAN single point (5 atoms, 864 k-points): 35 s on 4 vCPUs (AMD EPYC).", "Together these used 9.1 vCPU-minutes."]}}